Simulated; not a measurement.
{"material": "amorphous Mg₇₀Ag₁₅Cu₁₅", "nominal_atomic_percent": {"Ag": 15.0, "Cu": 15.0, "Mg": 70.0}, "how_its_cells_were_made": "The learned potential PET-MAD-S 1.6 cooled 6 melts of about 100 atoms (starting temperature 1300 to 1400 K) at 14 to 16 K/ps, with its pressure corrected to DFT's, to 45% of their starting temperature, and then to 300 K in a few ps. VASP, in r²SCAN at one k-point, without spin, then relaxed each glass's atoms and volume at 0 K. So fast a quench leaves more disorder than a real glass has, and the composition may really crystallise or unmix.", "cell": "Number 4 of 6. One cell's values scatter about the glass's.", "atoms_in_the_cell": {"Ag": 15, "Cu": 15, "Mg": 70}, "structure": {"method": "A learned potential's quench, relaxed in r²SCAN by VASP.", "cubic_cell_side_angstrom": 12.461, "positions_angstrom": {"Ag": [[9.24, 12.13, 3.89], [4.09, 3.18, 8.48], [10.09, 8.11, 0.17], [2.71, 10.78, 8.78], [4.03, 7.14, 4.95], [7.74, 10.43, 9.6], [3.86, 9.95, 3.94], [12.23, 10.46, 3.31], [5.98, 4.32, 0.62], [5.19, 7.5, 0.55], [6.45, 4.41, 7.88], [6.24, 11.77, 11.69], [2.01, 1.71, 5.28], [1.09, 0.89, 0.19], [11.75, 2.74, 1.68]], "Cu": [[9.02, 8.81, 7.92], [10.85, 8.11, 4.1], [8.5, 2.76, 8.23], [12.21, 5.37, 6.27], [12.4, 2.56, 9.32], [4.35, 3.62, 11.2], [10.43, 1.29, 8.79], [1.06, 9.44, 10.31], [12.32, 6.22, 3.96], [10.09, 3.43, 9.98], [8.89, 7.36, 2.73], [6.9, 0.77, 4.88], [2.35, 3.36, 0.22], [6.71, 1.92, 12.36], [5.9, 8.99, 5.52]], "Mg": [[2.01, 11.3, 2.06], [7.75, 6.37, 0.46], [2.61, 8.83, 12.44], [1.13, 5.07, 1.91], [9.74, 9.86, 2.4], [8.21, 0.84, 10.21], [5.33, 11.25, 8.84], [9.84, 5.59, 4.88], [3.51, 9.04, 6.8], [10.76, 3.35, 7.06], [11.04, 8.52, 9.8], [5.44, 9.23, 10.95], [4.54, 2.98, 5.53], [7.63, 4.97, 2.96], [4.93, 11.55, 5.98], [2.34, 4.9, 9.9], [6.37, 1.39, 7.46], [9.33, 0.88, 6.38], [9.02, 3.15, 0.45], [11.07, 0.05, 1.59], [6.8, 10.77, 3.7], [3.31, 5.74, 0.05], [11.03, 7.62, 6.78], [12.38, 10.33, 0.03], [6.37, 2.32, 2.7], [8.82, 5.77, 8.17], [10.04, 5.7, 11.22], [12.23, 3.58, 4.36], [2.17, 5.2, 4.89], [3.08, 0.78, 7.7], [7.67, 10.86, 6.67], [7.46, 9.32, 0.7], [1.08, 8.44, 4.85], [8.45, 8.39, 5.2], [2.0, 2.24, 2.61], [11.0, 1.29, 11.41], [3.06, 11.54, 11.39], [0.38, 12.06, 9.94], [1.39, 6.93, 7.53], [12.37, 8.01, 1.93], [11.86, 5.28, 8.98], [1.49, 3.53, 7.33], [7.72, 3.34, 5.64], [5.49, 6.07, 10.35], [6.15, 7.83, 3.1], [5.23, 1.41, 10.22], [10.59, 5.48, 1.85], [1.84, 11.41, 5.26], [2.98, 7.6, 2.54], [12.0, 0.66, 4.22], [3.11, 7.94, 9.64], [4.43, 4.88, 2.86], [9.52, 2.41, 3.44], [6.49, 6.13, 5.63], [4.2, 1.42, 0.61], [4.82, 10.49, 1.34], [7.93, 0.05, 1.34], [7.42, 3.85, 10.49], [12.44, 0.65, 7.19], [10.72, 10.47, 5.63], [4.1, 5.84, 7.46], [10.18, 11.2, 8.53], [2.26, 2.01, 10.4], [8.18, 7.88, 10.41], [0.42, 7.01, 11.53], [0.46, 9.84, 7.71], [4.25, 0.4, 3.59], [9.56, 10.85, 11.65], [6.36, 8.18, 8.0], [12.41, 3.88, 11.69]]}}, "density": {"method": "The volume that VASP's r²SCAN gave after the learned potential's quench.", "known_error": "Against 31 measured amorphous metals it was 3% high on average, and its root-mean-square error in a change was 9%.", "g_per_cm3": 3.67}, "resistivity": {"method": "Calculated by the Kubo–Greenwood formula, in r²SCAN without spin, by our plane-wave PAW DFT code, at 500 eV on a shifted 3×3×3 mesh. The formula's delta function is broadened to a half-width of 0.1 eV at 1/e of its height. The conductivity is averaged over the axes. The structure is VASP's relaxed one, with no thermal motion, so the temperature enters only by the Fermi function. Spin–orbit coupling, localisation beyond the cell, and a real sample's impurities, voids and surfaces are left out.", "known_error": "It narrowly missed our bar on 93 measured amorphous metals with under 40% of Mn, Fe and Co. It was about 10% low on average, and the root-mean-square error of the logarithm was 26% (32% among films), against 53% for one constant. By a split made afterwards, the 71 that are based on transition metals give 21% against 28%, with 83% of clearly different pairs in the right order, where our bar is 85%. All ten that measure over 300 µΩ cm came out at 0.4 to 0.7 of that. Only one of the 93 held nitrogen, and none was a boride or phosphide of an early transition metal.", "cautions": ["Some of these results are doubtful; see the notes after them."], "at_300_k_microohm_cm": 62.0, "at_other_broadenings_microohm_cm": {"0.05 eV": 94.6, "0.2 eV": 65.2, "0.4 eV": 78.0}, "notes_on_the_results": {"cautions": ["In this cell, the program found no broadening at which the conductivity is level at 300 K.", "Halving or doubling the broadening changes it by over a fifth, so it isn't converged.", "Among the 16 checked alloys that were calculated at under 100 µΩ cm, one constant did nearly as well as this method (27% against 24%), and so good a conductor can need a larger cell."]}}, "density_of_states": {"method": "Our sums over the same levels, in r²SCAN without spin, by our plane-wave PAW DFT code, each broadened by exp(−x²/s²) with s = 0.15 eV, and counting both spins.", "known_error": "It wasn't checked against measurements. A measured Sommerfeld coefficient is larger than the bare one, by the electrons' coupling to vibrations and spins.", "at_the_fermi_level_per_ev_and_atom": 0.27}, "run_times": ["r²SCAN ground state and Kubo–Greenwood sums in our DFT code (100 atoms): 166 s on 16 vCPUs (AMD EPYC)."]}